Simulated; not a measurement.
{"formula": "Eu2(CO3)2(C2O4)·2H2O", "space_group": "Amm2", "property": "Mössbauer parameters", "of": {"nucleus": "151Eu"}, "method": {"name": "r²SCAN", "program": "dft", "known_error": "In our tests its isomer shifts missed 26 measured ones by 1.3 mm/s on average, of a range of 14."}, "notes": ["The parameters are for atoms at rest. Velocities are for the γ ray of 21.54 keV. The coupling is eQVzz, for the ground level's tabulated quadrupole moment Q of +903 mb (Stone, IAEA, INDC(NDS)-0833, 2021).", "The isomer shift is against EuF₃, from the density at the nucleus by a straight line that is fitted to the measured shifts of 26 sites. It spreads the shifts of Eu(II) about half as widely again as they are measured. For Eu(III) it has held only in oxides and a fluoride. Beside Cl and Br, r²SCAN left that ion partly divalent, and its shift 4 mm/s too low. We haven't compared this nucleus's calculated couplings with measured ones.", "Spin–orbit coupling is left out, which can move the gradients at and beside Eu. In our tests it moved some heavy elements' by next to nothing, and Bi's in Bi₂Se₃ by over half.", "The gradients are those of the magnetic state, whose order, uneven filling of the orbitals or slight distortion can give a site a gradient or an asymmetry that the structure's symmetry forbids.", "A range runs over a site's atoms, which the magnetic state makes differ.", "The remaining notes are on the crystal's structure and ground state.", "r²SCAN puts Eu's filled 4f levels too high, which narrows the gap of a compound of divalent Eu or closes it, and its volume can be 5% too small. It also binds trivalent Eu too weakly, by about 0.6 eV for each Eu atom beyond its usual error, in our test against measurement.", "Beside the open 4f shell of trivalent Ce, Eu or Yb, the gap in r²SCAN usually opens at the 4f levels, and was 4 to 8 times too narrow in our tests on five oxides.", "r²SCAN can choose the wrong magnetic order, or give one to a crystal that really has none."], "caution": "The crystal's structure or ground state is in some doubt; see the notes after the results.", "structure": {"cell": {"a": 4.841, "b": 15.294, "c": 7.972}, "sites": [["Eu", "4d", 0, 0.2078, 0], ["H", "4d", 0, 0.0977, 0.4013], ["H", "4d", 0, 0.0975, 0.6038], ["C", "2a", 0, 0, 0.101], ["C", "2a", 0, 0, 0.9054], ["C", "4e", 0.5, 0.2289, 0.1906], ["O", "4d", 0, 0.0732, 0.1717], ["O", "4d", 0, 0.0731, 0.8341], ["O", "4d", 0, 0.1333, 0.5028], ["O", "4e", 0.5, 0.1872, 0.0493], ["O", "8f", 0.2665, 0.2492, 0.2525]], "relaxed_in": "r²SCAN", "starting_structure": "a measured one from the Crystallography Open Database"}, "values": {"sites": {"Eu": {"isomer_shift_mm_per_s": {"from": 0.1, "to": 0.5}, "quadrupole_coupling_mm_per_s": null}}}, "ground_state": {"method": "r²SCAN", "program": "dft", "energy_above_hull_meV_per_atom": 15, "magnetic_order": "ferrimagnetic"}, "notes_on_the_results": {"notes": ["At Eu the calculation gives a quadrupole coupling eQVzz of −14.08 to +35.79 mm/s, from Vzz = −11.2 to +28.5 towards a neighbouring O and η = 0.14 to 0.50, with Vzz in 10²¹ V/m².", "No quadrupole coupling is given as a value, since the f shell isn't half full, and this calculation can't be relied on for which of its orbitals are filled.", "No hyperfine field is given, since in our tests at Eu and Gd its contact part was 3 to 8 times the whole measured field.", "The remaining notes are on the crystal's structure and ground state.", "Its Eu has a moment of about 6 μB, which marks it as trivalent, or nearly so. The real trivalent ion has no moment in its ground state, since its orbital moment, which is left out here, cancels its spin. r²SCAN also puts its one empty majority-spin 4f level at or just above the Fermi level, which closes any real gap or makes it far too narrow.", "Its opposed Eu moments are equal, as in an antiferromagnet, and it counts as ferrimagnetic only because the cell that was calculated lacks the symmetry that relates their sites in the structure that is given.", "In its magnetic order, a distortion shifts atoms by up to 0.10 Å, which is averaged out in the structure that is given."]}, "run_times": {"this_property": ["r²SCAN single point with electric field gradients, with its SCF unconverged (44 atoms, 96 k-points, spin-polarised): 13 min on 16 vCPUs (AMD EPYC).", "r²SCAN single point with electric field gradients (44 atoms, 96 k-points, spin-polarised): 11 min on 32 vCPUs (AMD EPYC).", "Together these used 9.5 vCPU-hours."]}}